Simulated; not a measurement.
{"formula": "Ca2P2S6", "space_group": "P2_1/c", "property": "point defect", "of": {"defect": "P vacancy"}, "method": {"name": "HSE06 supercell at one k-point, with the atoms held where r²SCAN left them after a search in PBEsol, and corrected for its size", "program": "VASP 6.6.1, with our DFT code for the band gap and the permittivities, and pydefect 0.10.1 for the correction", "known_error": "This sort of defect wasn't checked systematically, but donors' levels deeper than 0.1 eV were 0.3 eV from measured ones on average, and anion vacancies' 0.5 eV."}, "notes": ["Charges from +3 to −3 were calculated, in a supercell of 60 atoms whose images lie 9.8 Å apart. There, at one mean-value k-point, away from Γ, VASP relaxed 22 defect structures with PBEsol, and then, with r²SCAN, the best at each charge that the defect held. A relaxation stops, often at its first step in the second functional, once it is predicted to gain under 4 meV more in the first or 8 meV in the second, and that gain is counted. One that runs out of steps may have up to 50 meV left. The size correction (after Kumagai and Oba) uses a static permittivity of 8.8 to 11.6 by axis.", "The remaining notes are on the crystal's structure and ground state.", "The gap in r²SCAN is typically 20 to 30% too narrow, by our tests."], "caution": "Some of these results are doubtful; see the notes after them.", "structure": {"cell": {"a": 6.575, "b": 7.316, "c": 11.135, "beta": 124.07}, "sites": [["Ca", "4e", 0.2134, 0.1193, 0.2525], ["P", "4e", 0.1351, 0.6087, 0.0659], ["S", "4e", 0.0797, 0.1937, 0.9324], ["S", "4e", 0.2748, 0.6933, 0.9531], ["S", "4e", 0.3832, 0.0067, 0.7592]], "relaxed_in": "r²SCAN", "starting_structure": "a calculated one from the Materials Project"}, "values": {"host_band_gap_eV": 4.22, "stable_charges": null, "transition_levels": [{"charges": "+1/-1", "above_valence_band_eV": 2.35, "below_conduction_band_eV": 1.87}, {"charges": "-1/-3", "above_valence_band_eV": 3.12, "below_conduction_band_eV": 1.11}]}, "ground_state": {"method": "r²SCAN", "program": "our DFT code", "energy_above_hull_meV_per_atom": 0, "magnetic_order": "none"}, "notes_on_the_results": {"notes": ["VASP then ran HSE06 on seven of the defect's structures and on the perfect cell, with the atoms held. Those are the states that were stable in r²SCAN or might become so, and the hybrid hasn't tested any other charge. The valence-band top is the perfect cell's highest level, moved by r²SCAN's step from its k-point to the true top, and the gap of 4.2 eV is HSE06's by our DFT code.", "The study in r²SCAN has these doubts. A separate search, for the crystal's doping limits, found this defect lower, with a formation energy at the valence-band top of 14.00 eV at a charge of −4 and 17.76 eV at −5. So which charges are stable isn't settled, nor is any level or energy that this undercuts. The hybrid ran only on its structures, so a level beside a charge of −4 and −5 isn't settled here either.", "As the Fermi level rises through the gap, the defect's charge seems to go from +1 to −1, then −3. (+1/−1) lies 2.35 eV above the valence-band top and 1.87 eV below the conduction-band bottom. It takes more than one electron at once (negative U), and there the charge 0 lies 0.18 eV higher. (−1/−3) lies 3.12 eV above the valence-band top and 1.11 eV below the conduction-band bottom. It takes more than one electron at once, but there the charge −2 lies 0.01 eV higher, so near that a negative U isn't shown.", "Counting from the valence-band top, the study from r²SCAN's energies, in the same gap, has (+1/−1) at 2.30 eV; (−1/−2) at 2.95 eV; (−2/−3) at 3.12 eV.", "At a charge of +1, one S atom nearby moves 1.9 Å, into the empty site, and then has 2 S at 2.03 Å and 1 P at 2.25 Å. At a charge of −1, one S atom nearby moves 1.6 Å towards the site, and then has 1 S at 2.05 Å and 1 P at 2.19 Å. At a charge of −3, one P atom nearby moves 1.1 Å, to lie between two empty sites, and then has 6 S at 2.25 to 2.35 Å.", "At a charge of +1 it has in effect become S on P's site beside a vacancy of S. No barrier to that change was calculated, so a plain vacancy may persist, with other levels. Only the nearest neighbours are listed, so longer bonds may be left out.", "HSE06 often makes so wide a gap too narrow, by a few tenths of an eV or, in the widest, by over 2 eV, so levels may lie further from one edge or both than is given, and one just inside the true gap may be missed."]}, "run_times": {"this_property": ["Our DFT code, r²SCAN single point (20 atoms, 24 k-points): 10 s on 4 vCPUs (AMD EPYC).", "Our DFT code, HSE06 single point with band energies (20 atoms, 12 k-points, bands at 3 k-points): 85 s on 16 vCPUs (AMD EPYC).", "Our DFT code, r²SCAN single point with band energies (20 atoms, 54 k-points, bands at 4 k-points): 8 s on 16 vCPUs (AMD EPYC).", "Our DFT code, r²SCAN DFPT Γ-point phonons, permittivity and Born charges with their ground state (20 atoms, 24 k-points, further k-points of its own for the field's response): 45 s on 16 vCPUs (AMD EPYC).", "pydefect, finite-size charge corrections, 31 runs: 2 to 5 s each on 4 vCPUs, summing to 76 s.", "Its runs, timed or not, include those on the perfect crystal, and the semilocal search for the defect's structures."]}}